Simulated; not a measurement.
{"material": "amorphous La₆₀Zr₄₀ oxynitride with 5% N", "nominal_atomic_percent": {"La": 22.57, "N": 3.12, "O": 59.27, "Zr": 15.05}, "how_its_cells_were_made": "The learned potential PET-MAD-S 1.6 cooled 6 melts of about 100 atoms (starting temperature 3900 to 4400 K) at 87 to 290 K/ps, with its pressure corrected to DFT's, to 45% of their starting temperature, and then to 300 K in a few ps. VASP, in r²SCAN+rVV10 without spin, then relaxed each glass's atoms and volume at 0 K. Springs kept the hot anions from pairing. So fast a quench leaves more disorder than a real glass has, and the composition may really crystallise or unmix.", "cells": 6, "density": {"method": "The volume that VASP's r²SCAN+rVV10 gave after the learned potential's quench.", "known_error": "It was 4% from the measured density (root mean square) in 45 oxide glasses and dense films.", "g_per_cm3": 5.91}, "thermal_conductivity": {"method": "Calculated by the harmonic theory of Allen and Feldman, in r²SCAN+rVV10 without spin, by our plane-wave PAW DFT code. That relaxed each cell's atoms again at its volume, to 0.003 eV/Å, and found its force constants by perturbation theory, at 500 eV and Γ. They were interpolated to 4×4×4 wavevectors, with the long-ranged forces of the Born charges. A mode's diffusivity sums its couplings to the others by the heat flux, and we gave that sum's delta function a Gaussian's standard deviation of 0.89 to 0.97 meV, which is four spacings of the lower half of the modes. The modes have Bose–Einstein statistics, and the structure is frozen at every temperature. Anharmonicity, the long free paths of sound waves, any electrons' heat and a film's interfaces are left out.", "known_error": "It usually reads low, and it failed its check on films. For about 55 bulk oxide glasses at room temperature, it gave a median 0.8 of the measured value, and 0.65 to 1.1 for eight in ten. About a quarter of those were measured as diffusivities, which we multiplied by our own heat capacities. For 19 oxide and nitride films the median was 0.8 too, but that range was 0.5 to 1.6, and it predicted the changes between one laboratory's films no better than assuming none. In–Zn and In–Ga–Zn oxides read 0.45 to 0.75, and no oxide of Hf or Zr could be checked. Other temperatures are nearly unchecked, and the cold values can be much lower still, as Si₃N₄'s was at 100 K.", "numerical_tests": "In tests on three to fourteen oxide cells each, other k-points, a higher cutoff or HSE06 moved the value at 300 K by under 2%. Twice the atoms moved Al₂O₃'s by 2%, and SiO₂'s by −1 ± 8%. VASP's force constants, with our own sum, agreed within 3% in two cells.", "cautions": ["Some of these results are doubtful; see the notes after them."], "at_300_k_w_per_m_k": 0.764, "its_standard_error_over_the_cells": 0.008, "by_cell_at_300_k_w_per_m_k": {"1": 0.737, "2": 0.747, "3": 0.79, "4": 0.784, "5": 0.755, "6": 0.77}, "thermal_diffusivity_at_300_k_mm2_per_s": 0.349, "by_temperature_w_per_m_k": {"100 K": 0.419, "150 K": 0.562, "200 K": 0.658, "250 K": 0.721, "300 K": 0.764, "400 K": 0.814, "500 K": 0.841, "600 K": 0.856}, "notes_on_the_results": {"cautions": ["In cell 6, some interpolated modes away from Γ are imaginary, and are left out."]}}, "minimum_thermal_conductivity": {"method": "Cahill and Pohl's formula, for comparison, with the speeds of sound from Voigt's averages of VASP's r²SCAN+rVV10 elastic constants. For those a learned potential proposed how the ions follow a strain.", "known_error": "For about 75 oxides and nitrides, the value at 300 K was a median 1.0 times the measured one, and 0.7 to 1.6 for eight in ten. Such cells' Young's moduli average about a fifth under the measured ones, so the speeds are probably a tenth low.", "longitudinal_and_transverse_speeds_km_per_s": [4.8, 2.44], "at_300_k_w_per_m_k": 0.79, "at_high_temperature_w_per_m_k": 0.87}, "thermodynamics": {"method": "Our harmonic sums over the same r²SCAN+rVV10 modes of our DFT code, at constant volume.", "known_error": "They weren't checked against measurements. They leave out anharmonicity, expansion, the glass transition and the configurational entropy.", "heat_capacity_j_per_g_k": {"100 K": 0.174, "150 K": 0.252, "200 K": 0.307, "250 K": 0.345, "300 K": 0.371, "400 K": 0.402, "500 K": 0.419, "600 K": 0.429}, "vibrational_entropy_at_300_k_j_per_k_and_mole_of_atoms": 23.6, "zero_point_energy_mev_per_atom": 56.2}, "vibrations": {"method": "Our sums over the same harmonic r²SCAN+rVV10 modes and Allen–Feldman diffusivities of our DFT code, with the cells pooled. A participation ratio is 1 where all atoms share a mode's energy equally.", "known_error": "They weren't checked against measurements. In four cells of various glasses, VASP's wavenumbers agreed within about 5 cm⁻¹ (root mean square). So small a cell describes the lowest band poorly, and overstates a localised mode's participation ratio.", "columns": ["per cent of the modes", "their mean diffusivity in mm²/s", "per cent of the conductivity at 300 K", "their mean participation ratio at Γ", "per cent of the infrared intensity at Γ, by the Born charges of every cell"], "by_wavenumber_per_cm": {"0 to 50": [2.6, 0.778, 7.0, 0.17, 0.3], "50 to 100": [9.9, 0.496, 17.0, 0.25, 1.4], "100 to 150": [11.8, 0.412, 16.6, 0.31, 3.5], "150 to 200": [10.4, 0.339, 11.7, 0.39, 7.0], "200 to 250": [10.0, 0.287, 9.2, 0.41, 11.8], "250 to 300": [9.6, 0.279, 8.1, 0.38, 16.4], "300 to 350": [9.1, 0.304, 7.9, 0.38, 20.2], "350 to 400": [8.2, 0.302, 6.6, 0.35, 12.5], "400 to 450": [7.0, 0.276, 4.9, 0.31, 9.1], "450 to 500": [5.8, 0.273, 3.7, 0.29, 6.7], "500 to 550": [5.1, 0.281, 3.0, 0.29, 3.6], "550 to 600": [3.7, 0.33, 2.4, 0.26, 3.0], "600 to 650": [2.3, 0.279, 1.1, 0.2, 1.8], "650 to 700": [2.3, 0.148, 0.5, 0.14, 1.3], "700 to 750": [1.6, 0.094, 0.2, 0.09, 0.9], "750 to 800": [0.5, 0.032, 0.0, 0.04, 0.3], "800 to 850": [0.1, 0.016, 0.0, 0.02, 0.2]}}, "dielectric_response": {"method": "Perturbation theory in r²SCAN+rVV10 by our DFT code, on a shifted 2×2×2 mesh, with the ions' part from the harmonic modes at Γ. One soft mode can dominate that part in a cell, so these are medians over every cell.", "known_error": "These weren't themselves checked against measurements. In 356 oxide cells both constants were a median 2% above those of a method in VASP, whose static constant erred by about 25% against measured oxides. That one was 1.6 to 1.8 times too high for five of nine films with much La or Zr, and only 0.4 to 0.6 of the four highest measured constants, those of Nb₂O₅, SrTa₂O₆, LaLuO₃ and a bismuth borate.", "electronic_dielectric_constant": 4.5, "static_dielectric_constant": 25.5, "mean_born_charges_e": {"La": 4.15, "N": -3.12, "O": -2.65, "Zr": 4.85}}, "notes_on_the_results": {"remarks": ["2 of the 6 melts showed Bragg peaks at first, and ended amorphous only when cooled again, faster."]}, "run_times": ["r²SCAN+rVV10 relaxation, perturbation theory with a field and Allen–Feldman sums in our DFT code, 6 runs (96 to 101 atoms): 572 to 866 s each on 16 vCPUs (AMD EPYC)."]}